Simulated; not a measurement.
{"formula": "Sb2Te3", "space_group": "R-3m", "property": "surface energy and band edges", "of": {"face": "(0 1 -1 11)", "termination": "Te (out of SbTe), with Sb (out of SbTe) at 0.60 Å and Te at 1.43 Å beneath it as cut"}, "method": {"name": "r²SCAN+rVV10 on a slab, with HSE06 for the band edges that are marked so", "program": "dft", "known_error": "In our tests on ten faces, ionisation energies were on average 0.4 eV off in HSE06 and 0.8 in r²SCAN, and up to 1.1 and 1.7 too low (MgO), and seven faces' affinities 0.3 and 0.4 eV off on average, and up to 0.9 and 1.2; the surface energy is untested."}, "notes": ["Layers, chains or molecules can stay where the learned potential left them, with forces under the limit, so the outer atoms' moves are unsure.", "The cut isn't flat, but goes round some atoms.", "The cut breaks 5.5 Sb–Te (3.00 to 3.17 Å) bonds per nm², for the two new faces together.", "The slab is bare and stoichiometric. A learned potential (PET-OMat) chose its cut and starting positions, from which r²SCAN+rVV10 relaxed it, with its middle held. A reconstruction may have been missed.", "The remaining notes are on the crystal's structure and ground state.", "The ground state's two gaps alone don't show whether spin–orbit coupling has inverted the bands.", "Without spin–orbit coupling, a narrow gap in r²SCAN+rVV10 of a compound of Sb, Te, Hg or Tl can be too wide as well as too narrow.", "With spin–orbit coupling a gap in r²SCAN+rVV10 is usually too narrow, unless the bands are inverted, so it needn't be nearer the real one than the gap without."], "caution": "Some of these results are doubtful; see the notes after them.", "values": {"surface_energy_J_per_m2": 0.31, "ionisation_energy_eV": 4.55, "electron_affinity_eV": 4.26, "ionisation_energy_hse06_eV": 4.63, "electron_affinity_hse06_eV": 4.2, "gap_at_face_eV": 0.29, "tensile_surface_stress_averaged_over_directions_N_per_m": 0.1, "outer_atoms_move_out_from_slab_middle_A": {"Te": -0.07}}, "structure": {"cell": {"a": 4.284, "c": 31}, "sites": [["Sb", "6c", 0, 0, 0.3971], ["Te", "3a", 0, 0, 0], ["Te", "6c", 0, 0, 0.2148]], "relaxed_in": "r²SCAN+rVV10", "starting_structure": "a measured one from the Crystallography Open Database", "slab": {"atoms": 45, "thickness_A": 20.2, "surface_cell": {"a": 4.28, "b": 17.22, "gamma": 82.9}}}, "ground_state": {"method": "r²SCAN+rVV10", "program": "dft", "energy_above_hull_meV_per_atom": 0, "magnetic_order": "none"}, "notes_on_the_results": {"notes": ["The values leave out spin–orbit coupling, which takes the crystal's gap from 0.29 to 0.09 eV, and can move both band edges. If it inverts the bands, the real face may have states that cross the gap.", "The remaining notes are on the crystal's structure and ground state.", "Learned potentials relaxed some other structures of this formula and put them higher, and DFT didn't calculate them, so one may still be lower."]}, "run_times": {"this_property": ["The learned potential PET-OMat, first guess at the structure, which DFT may not use (5 atoms): 10 s on 4 vCPUs (AMD EPYC).", "The learned potential PET-OMat, screening and relaxations of candidate slabs, 3 runs (at most 128 atoms): from 32 s (1 face) to 2.6 min (14 faces) on 16 vCPUs, summing to 3.9 min.", "r²SCAN+rVV10 relaxation in a fixed cell, 6 runs (cell with vacuum): from 29 s (15 atoms, 36 k-points, 2 steps) to 21 min (45 atoms, 12 k-points, 5 steps) on 16 vCPUs (AMD EPYC), summing to 48 min.", "r²SCAN+rVV10 single point, 6 runs: from 8 s (5 atoms, 196 k-points) to 29 s (15 atoms, 49 k-points, cell with vacuum) on 4 vCPUs (AMD EPYC), summing to 1.7 min.", "r²SCAN+rVV10 single point, 6 runs (cell with vacuum): from 40 s (30 atoms, 4 k-points) to 4.6 min (45 atoms, 14 k-points) on 16 vCPUs, summing to 14 min.", "r²SCAN+rVV10 single point with band energies, 3 runs (cell with vacuum): from 26 s (15 atoms, 49 k-points, bands at 16 k-points) to 11 min (45 atoms, 14 k-points, bands at 26 k-points) on 16 vCPUs (AMD EPYC), summing to 17 min.", "r²SCAN+rVV10 single point with band energies, 2 runs (5 atoms, bands at 1 k-point): 6 s (100 k-points) and 6 s (121 k-points) on 4 vCPUs (AMD EPYC).", "HSE06 single point with band energies, 2 runs (5 atoms, 100 k-points): 2.2 min (bands at 3 k-points) and 2.8 min (bands at 7 k-points) on 16 vCPUs (Intel Xeon).", "HSE06 single point, 3 runs (cell with vacuum): from 22 s (10 atoms, 16 k-points) to 3.0 h (30 atoms, 8 k-points) on 16 vCPUs (AMD EPYC), summing to 3.4 h.", "Together these used 78 vCPU-hours.", "These runs were for 3 cuts of its faces together."]}}